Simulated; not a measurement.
{"what": "The passage of one Al atom through monolayer 1H-MoSe₂ with one Se vacancy in the upper face.", "series": ["Metals through monolayer 1H-MoSe₂ with one Se vacancy in the upper face (the metal changes)", "Al through openings in monolayer 1H-MoSe₂ (the opening changes)", "Al through sheets with one chalcogen vacancy in the upper face (the sheet changes)"], "method": "Plane-wave PAW DFT in our DFT code, with a smooth cutoff about 450 eV, Gaussian smearing of 0.01 eV, a dipole correction and a search for lower electronic states at each minimum and top. Structures, and every value that names no other method, are from r²SCAN+rVV10 on Γ alone, at its own lattice constant. The values of HSE06+rVV10, rev-vdW-DF2, RPBE are single points at those structures, and not their own minima or saddles. HSE06's rVV10 has our DFT code's own fitted damping. RPBE has no dispersion. Each value under energies includes the change that r²SCAN+rVV10 gave on a Γ-centred 3×3 k-mesh. The periodic cell is neutral, with one guest, and the sheet free-standing, with no substrate, metal film or field. Energies are static, with no zero-point or thermal terms, and with collinear spin and no spin–orbit coupling.", "search": "The learned potential PET-MAD-S 1.6 proposed the structures: it dropped the atom on up to ten spots of each face (or of one, where they're alike) and put it at 16 random places in the sheet, all within 2.5 Å of the defect's middle, and relaxed 14 ways through, of which 2 had their minima relaxed in DFT. The minima and tops given here were then relaxed in r²SCAN+rVV10, with every atom free and the cell fixed, the tops by a climbing elastic band. The atom was also dropped into the widest channel in r²SCAN+rVV10 itself. The path is the lowest over all those hops, which may be joined through copies by symmetry. Hops that looked far lower than the highest weren't climbed. No path was tried on which the atom stays behind in place of one of the sheet's, so a lower route may exist. The landings and the path were chosen on the coarser k-mesh. In choosing the deepest minimum, one more within 0.15 eV of the lowest was also compared on the finer one.", "lab_check": "The barriers are unchecked, as we found no measured one for a metal's passage through a known opening. Against related measurements, mostly on supported sheets or bulk crystals, r²SCAN+rVV10 missed two of our marks. Taking a top under the free atom's energy plus 0.3 eV as passable, it gave 4 of 5 reported outcomes (3 of them inferred with DFT's help), but not the only one that was blocked, Au at bilayer silica. For K on graphene it gave a binding 46% (0.46 eV) stronger, and a height just over 7% lower, than those on graphite, against marks of 25% and 7%. It met our marks on 6 bond lengths in graphene's holes (1.2% off on average; 4 are EXAFS fits of N-doped carbon powders) and on adatoms' sites and magnetism (5 of 6 right, but not Co's site).", "known_errors": "The search can miss a lower path or minimum. A second one, with other random starts and twice the effort, moved 5 of 58 random cases' barriers by over 0.1 eV: one down by 0.4 eV (53%), and four up by 8 to 14%. Another learned potential led DFT to a barrier over 0.1 eV lower in 2 of 27 (by 4 to 5%), and to such a deeper minimum in 1 of 28 (by 7% of its binding). Cells about twice as large moved 10 barriers by 0.05 eV on average (1.5% of their mean, but 45% of the smallest), and their binding energies by up to 7%, though the cases that depend most on the k-mesh weren't among them. In 4 cases VASP, on the same structures, differed by up to 0.02 eV in the barrier (at most 8%) and up to 0.13 eV in the binding energy (29% of that one).", "definitions": "A minimum counts if the guest has pulled none of the sheet's atoms from its place and lies within 3.3 Å of the defect's axis, or else only where no other was found. A landing is the lowest such one that an atom dropped from that side relaxed into, which can lie within the sheet, or at which the proposed paths stopped at over 2.2 Å from the middle on that side, if the way from there has the same top. A barrier is the path's top over that landing, so it leaves out the energy to get away again afterwards. The binding energy is the free atom's and the empty sheet's, less that of the deepest minimum that counts, which needn't lie on the path. A height is over the sheet's middle plane, as that lies about the atom. The solid metal is fcc Al.", "empty_sheet": {"cell": "Mo27Se53", "unstrained_lattice_constant_A": 3.304, "faces_are_alike": false, "widest_straight_channel_radius_to_the_nuclei_A": 1.83, "cell_moment_muB": {"r²SCAN+rVV10": 0.0, "HSE06+rVV10": 0.0, "rev-vdW-DF2": 0.0, "RPBE": 0.0}, "highest_filled_and_lowest_empty_level_from_the_upper_vacuum_eV": {"r²SCAN+rVV10": [-5.6, -4.42], "HSE06+rVV10": [-5.84, -4.23]}, "about": "This is the lowest form that was found from starts near the plain cut. One whose atoms have hopped to other sites could be lower.", "largest_move_as_the_opening_relaxed_A": 0.16}, "free_atom_moment_muB": {"r²SCAN+rVV10": 1.0, "HSE06+rVV10": 1.0, "rev-vdW-DF2": 1.0, "RPBE": 1.0}, "outcome": "In r²SCAN+rVV10 the cell's moment is 3 μB at the upper landing and 1 at the top, so the barrier assumes that the spin changes freely on the way.", "energies": {"barrier_from_above_eV": {"r²SCAN+rVV10": 2.89, "HSE06+rVV10": 2.8, "rev-vdW-DF2": 2.88, "RPBE": 2.89}, "barrier_from_below_eV": {"r²SCAN+rVV10": 1.83, "HSE06+rVV10": 1.66, "rev-vdW-DF2": 2.05, "RPBE": 2.09}, "binding_energy_eV": {"r²SCAN+rVV10": 3.17, "HSE06+rVV10": 3.5, "rev-vdW-DF2": 2.73, "RPBE": 2.3}, "top_over_the_free_atom_eV": {"r²SCAN+rVV10": -0.28, "HSE06+rVV10": -0.7, "rev-vdW-DF2": 0.14, "RPBE": 0.6}, "deepest_minimum_over_the_solid_metal_eV": {"r²SCAN+rVV10": 0.56}, "top_over_the_solid_metal_eV": {"r²SCAN+rVV10": 3.46}, "deepest_minimum_over_an_adatom_on_the_perfect_sheet_eV": {"r²SCAN+rVV10": -1.81, "HSE06+rVV10": -2.02, "rev-vdW-DF2": -1.47, "RPBE": -1.51}, "top_over_an_adatom_on_the_perfect_sheet_eV": {"r²SCAN+rVV10": 1.09, "HSE06+rVV10": 0.78, "rev-vdW-DF2": 1.4, "RPBE": 1.38}}, "agreement": {"barrier_from_above": "The 4 functionals span 0.09 eV (3% of r²SCAN+rVV10's value), and agree on the sign.", "binding_energy": "The 4 functionals span 1.20 eV (38% of r²SCAN+rVV10's value), and agree on the sign.", "top_over_the_free_atom": "The 4 functionals span 1.30 eV (464% of r²SCAN+rVV10's value), and differ in sign."}, "rates": {"about": "log₁₀ of the passages a second of an atom at the upper landing, by Arrhenius's law with an assumed, and not calculated, attempt frequency of 10¹³ per second. It leaves out getting away on the far side, and the atom's leaving by easier ways.", "at_100_C": {"r²SCAN+rVV10": -26.0, "HSE06+rVV10": -24.8, "rev-vdW-DF2": -25.9, "RPBE": -26.0, "spread_in_decades": 1.2}, "at_400_C": {"r²SCAN+rVV10": -8.6, "HSE06+rVV10": -8.0, "rev-vdW-DF2": -8.6, "RPBE": -8.6, "spread_in_decades": 0.7}}, "landing_from_above": {"height_A": 1.97, "nearest_neighbours_A": {"Mo": [2.74, 2.74, 2.74]}, "guest_hirshfeld_moment_muB": 0.81, "guest_bader_charge_e": 0.75, "largest_move_of_a_sheet_atom_A": 0.08, "cell_moment_muB": {"r²SCAN+rVV10": 3.0, "HSE06+rVV10": 3.0, "rev-vdW-DF2": 3.0, "RPBE": 3.0}, "highest_filled_and_lowest_empty_level_from_the_upper_vacuum_eV": {"r²SCAN+rVV10": [-5.44, -4.6], "HSE06+rVV10": [-5.72, -4.42]}}, "landing_from_below": {"height_A": -3.42, "nearest_neighbours_A": {"Se": [2.65, 2.66, 2.68]}, "guest_hirshfeld_moment_muB": 0.0, "guest_bader_charge_e": 0.93, "largest_move_of_a_sheet_atom_A": 0.14, "cell_moment_muB": {"r²SCAN+rVV10": 1.0, "HSE06+rVV10": 1.0, "rev-vdW-DF2": 1.0, "RPBE": 1.0}, "highest_filled_and_lowest_empty_level_from_the_upper_vacuum_eV": {"r²SCAN+rVV10": [-4.96, -4.29], "HSE06+rVV10": [-5.43, -4.12]}}, "top_of_the_path": {"height_A": 0.11, "nearest_neighbours_A": {"Se": [2.33, 2.39, 2.57, 2.59], "Mo": [2.46, 2.59, 2.8]}, "guest_hirshfeld_moment_muB": 0.0, "guest_bader_charge_e": 2.07, "sheet_bonds_opened": ["Mo–Se from 2.52 to 4.11 Å", "Mo–Se from 2.51 to 4.11 Å"], "sheet_bonds_made": ["Mo–Se from 4.05 to 2.58 Å"], "largest_move_of_a_sheet_atom_A": 1.46, "cell_moment_muB": {"r²SCAN+rVV10": 1.0, "HSE06+rVV10": 1.0, "rev-vdW-DF2": 1.0, "RPBE": 1.0}, "highest_filled_and_lowest_empty_level_from_the_upper_vacuum_eV": {"r²SCAN+rVV10": [-5.2, -4.66], "HSE06+rVV10": [-5.46, -4.46]}, "energy_of_bending_the_sheet_alone_eV": 5.11}, "path": {"about": "From above to below, in r²SCAN+rVV10, without the finer mesh. Energies count from the landing from above, and the images' include the smearing's entropy.", "steps": [{"minimum_eV": 0.0, "height_A": 1.97, "nearest_neighbours_A": {"Mo": [2.74, 2.74, 2.74]}}, {"hop": "climbed", "top_eV": 0.12, "images_height_A": [1.97, 1.91, 1.79, 1.63, 1.5], "images_eV": [0.0, 0.02, 0.12, 0.07, 0.04], "images_cell_moment_muB": [3.0, 3.0, 3.0, 1.0, 1.0]}, {"minimum_eV": 0.04, "height_A": 1.5, "nearest_neighbours_A": {"Mo": [2.48, 2.55, 2.56]}}, {"hop": "climbed", "top_eV": 2.17, "images_height_A": [1.5, 1.63, 1.68, 1.54, 1.3, 1.24], "images_eV": [0.04, 0.36, 1.48, 1.83, 2.17, 2.13], "images_cell_moment_muB": [1.0, 1.0, 1.0, 1.0, 1.0, 1.0]}, {"minimum_eV": 2.13, "height_A": 1.24, "nearest_neighbours_A": {"Se": [2.3], "Mo": [2.46, 2.73, 2.73]}}, {"hop": "climbed", "top_eV": 2.89, "images_height_A": [1.24, 0.73, 0.14, 0.07, 0.11, -0.26, -0.63, -0.87, -0.63], "images_eV": [2.13, 2.42, 2.58, 2.55, 2.89, 2.83, 2.65, 2.38, 1.71], "images_cell_moment_muB": [1.0, 1.0, 1.0, 1.0, 1.0, 1.0, 1.0, 1.0, 1.0]}, {"minimum_eV": 1.71, "height_A": -0.63, "nearest_neighbours_A": {"Se": [2.32, 2.35, 2.54], "Mo": [2.56, 2.77, 2.79]}}, {"hop": "climbed", "top_eV": 2.53, "images_height_A": [-0.63, -0.85, -1.55, -2.02, -1.86], "images_eV": [1.71, 2.05, 2.34, 2.53, 2.46], "images_cell_moment_muB": [1.0, 1.0, 1.0, 1.0, 1.0]}, {"minimum_eV": 2.46, "height_A": -1.86, "nearest_neighbours_A": {"Se": [2.2, 2.32, 2.46], "Mo": [2.41]}}, {"hop": "climbed", "top_eV": 2.49, "images_height_A": [-1.86, -2.17, -2.67, -3.12, -3.42], "images_eV": [2.46, 2.49, 2.22, 1.31, 1.07], "images_cell_moment_muB": [1.0, 1.0, 1.0, 1.0, 1.0]}, {"minimum_eV": 1.07, "height_A": -3.42, "nearest_neighbours_A": {"Se": [2.65, 2.66, 2.68]}}], "crosses_this_far_from_the_axis_A": 2.6, "higher_paths_tops_eV": [2.97]}, "structures": {"about": "Cartesian positions in Å, from r²SCAN+rVV10, of the guest and of 24 of the sheet's atoms about its way.", "cell": [[14.866, 8.583, 0.0], [-14.866, 8.583, 0.0], [0.0, 0.0, 17.0]], "empty": ["Mo 1.57 0.90 -0.10", "Se 3.19 0.00 1.62", "Se 3.29 0.02 -1.70", "Se -4.94 2.85 1.67", "Se -4.96 2.86 -1.64", "Mo -1.57 0.90 -0.10", "Se 0.00 0.00 -1.81", "Mo -3.29 3.79 0.00", "Se -1.60 2.76 1.62", "Se -1.66 2.84 -1.70", "Mo 0.00 3.77 -0.04", "Se 1.60 2.76 1.62", "Se 1.66 2.84 -1.70", "Mo -3.26 -1.88 -0.04", "Se -1.59 -2.76 1.62", "Se -1.63 -2.86 -1.70", "Mo 0.00 -1.81 -0.10", "Se 1.59 -2.76 1.62", "Se 1.63 -2.86 -1.70", "Se -4.91 -2.83 1.65", "Se -4.95 -2.86 -1.65", "Mo -4.93 0.95 0.00", "Se -3.19 0.00 1.62", "Se -3.29 0.02 -1.70"], "landing_from_above": ["Al 0.00 0.00 1.89", "Mo 1.64 0.95 -0.09", "Se 3.24 0.00 1.64", "Se 3.32 0.00 -1.70", "Se -4.94 2.85 1.66", "Se -4.96 2.86 -1.65", "Mo -1.64 0.95 -0.09", "Se 0.00 0.00 -1.74", "Mo -3.29 3.81 0.00", "Se -1.62 2.81 1.64", "Se -1.66 2.88 -1.70", "Mo 0.00 3.79 -0.02", "Se 1.62 2.80 1.64", "Se 1.66 2.88 -1.70", "Mo -3.28 -1.90 -0.02", "Se -1.62 -2.80 1.64", "Se -1.67 -2.88 -1.70", "Mo 0.00 -1.89 -0.09", "Se 1.62 -2.80 1.64", "Se 1.67 -2.88 -1.70", "Se -4.93 -2.85 1.66", "Se -4.96 -2.87 -1.65", "Mo -4.94 0.95 0.00", "Se -3.24 0.00 1.64", "Se -3.32 0.00 -1.70"], "landing_from_below": ["Al -1.69 0.95 -3.56", "Mo 1.56 0.93 -0.10", "Se 3.17 0.00 1.62", "Se 3.31 0.02 -1.68", "Se -4.93 2.85 1.65", "Se -4.99 2.88 -1.67", "Mo -1.59 0.99 -0.20", "Se 0.04 -0.04 -1.82", "Mo -3.31 3.81 -0.02", "Se -1.59 2.77 1.57", "Se -1.66 2.95 -1.77", "Mo 0.02 3.79 -0.06", "Se 1.58 2.77 1.61", "Se 1.69 2.86 -1.71", "Mo -3.27 -1.92 -0.05", "Se -1.58 -2.78 1.60", "Se -1.66 -2.91 -1.73", "Mo 0.02 -1.90 -0.14", "Se 1.59 -2.78 1.62", "Se 1.67 -2.90 -1.72", "Se -4.90 -2.84 1.66", "Se -4.97 -2.89 -1.65", "Mo -4.94 0.97 -0.02", "Se -3.16 0.03 1.54", "Se -3.36 -0.03 -1.74"], "top_of_the_path": ["Al -2.64 1.09 0.20", "Mo 2.08 0.79 -0.34", "Se 3.43 -0.06 1.53", "Se 3.64 -0.13 -1.98", "Se -5.08 2.87 1.75", "Se -5.02 2.84 -1.58", "Mo -0.19 1.27 0.22", "Se 0.24 -0.01 -1.86", "Mo -3.39 3.79 0.10", "Se -1.62 2.87 1.79", "Se -1.60 2.74 -1.48", "Mo -0.03 3.98 0.03", "Se 1.56 2.63 1.54", "Se 1.65 2.93 -1.73", "Mo -3.42 -1.93 0.04", "Se -1.59 -2.67 1.59", "Se -1.71 -2.76 -1.66", "Mo 0.09 -1.79 -0.15", "Se 1.66 -2.71 1.55", "Se 1.66 -2.89 -1.76", "Se -5.04 -2.91 1.69", "Se -5.04 -2.87 -1.62", "Mo -5.22 0.94 0.09", "Se -3.66 -0.14 1.89", "Se -3.59 -0.06 -1.67"]}, "run_times": ["relaxation with r²SCAN+rVV10 in our DFT code (3 atoms): 7 s on 8 vCPUs (AMD EPYC).", "starting structures, relaxed by the learned potential PET-MAD-S 1.6 (80 atoms): 46 s on 4 vCPUs (AMD EPYC).", "r²SCAN+rVV10 relaxations in our DFT code, with searches for lower electronic states, 28 runs (80 to 81 atoms): 147 to 1,123 s each on 16 vCPUs (AMD EPYC, Intel Xeon).", "a search for resting places and paths, by the learned potential PET-MAD-S 1.6 (81 atoms): 1,623 s on 8 vCPUs (AMD EPYC).", "r²SCAN+rVV10 climbing elastic band in our DFT code, with a search for lower electronic states at its top, 10 runs (81 atoms): 891 to 5,299 s each on 16 vCPUs (AMD EPYC, Intel Xeon).", "single points in our DFT code, with searches for lower electronic states, by r²SCAN+rVV10, rev-vdW-DF2, RPBE, 6 runs (1 to 81 atoms): 148 to 1,672 s each on 16 vCPUs (AMD EPYC, Intel Xeon 6975P-C).", "HSE06+rVV10 single point in our DFT code, started from r²SCAN+rVV10's, with searches for lower electronic states, 4 runs (1 to 81 atoms): 21 to 74 s each on one H200.", "single points in our DFT code, with searches for lower electronic states, by r²SCAN+rVV10 (80 atoms): 591 s on 16 vCPUs (Intel Xeon).", "HSE06+rVV10 single point in our DFT code, started from r²SCAN+rVV10's, with searches for lower electronic states (80 atoms): 50 s on one H100.", "r²SCAN+rVV10 relaxation of the solid metal in our DFT code (1 atoms): 6 s on 8 vCPUs (AMD EPYC)."]}